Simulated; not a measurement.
{"material": "amorphous Ge₁₇Sb₈Te₇₅", "family": "selector and phase-change alloys", "design": {"base": "Te", "second": "Sb", "second_percent": 8, "third": "Ge", "third_percent": 17, "fourth": null, "fourth_percent": 0}, "nominal_atomic_percent": {"Ge": 17.0, "Sb": 8.0, "Te": 75.0}, "method": "One cell of this glass, which learned potentials quenched from the melt and DFT then relaxed. One cell's values scatter about the glass's. The melts were cooled under a load, which was chosen to bring six trial glasses near their measured densities. So fast a quench leaves more disorder than a real glass has, and the composition may really crystallise or unmix. VASP then calculated the cells in r²SCAN+rVV10 at one k-point, without spin. A cell counts as relaxed if no force is over 0.15 eV/Å. A learned potential proposes how the ions follow a strain or a field, and directions in which it slides are pinned. That can leave one cell's modulus a fifth too high. The moduli are Voigt's averages, an upper bound. Neighbours are counted within 0.4 Å of the sum of their covalent radii but not across four-membered rings, and their means are over the atoms. The mean bond length averages each kind of bond's median. The formation energy is from the elements' crystals and molecules, whose runs had their own cutoff and k-meshes, with no correction. The electrons' responses are plain r²SCAN's. The spectrum is of independent electrons on a finer mesh, with the empty bands raised by HSE06's shift. Tauc's line is fitted where α is 100,000 to 400,000 per cm. The index is at 1550 nm, from that spectrum alone. The index leaves out the defects' absorption, below the Tauc gap or under 0.25 eV in r²SCAN. A nearly gapless cell's index can be a fifth from the others'.", "check_against_measurements": {"summary": "Against measurements on chalcogenide films and glasses, this method's mean error, and its root-mean-square error in a change, were: density 3% low and 4% (32 cases, and 1 with no value); Young's modulus 14% low and 20% (32 cases); index 7% high and 11% (18 cases); dielectric constant κ 4% high and 24% (8 cases, and 2 with no value); Tauc gap 22% low and 29% (27 cases). Over amorphous materials of all sorts, they were 1% high and 2% for 50 bond lengths, and 1% high and 13% for 53 coordination numbers. Between like materials the Tauc gap did no better than predicting no change. There were too few cases to judge dielectric constant κ. No formation energy or thermal conductivity was compared.", "properties": {"density": {"bar": "met", "least_change_taken_as_resolved": "10%"}, "Young's modulus": {"bar": "missed, with an error in a change of 20%, against a bar of 13% and 44% for predicting no change", "least_change_taken_as_resolved": "22%"}, "refractive index": {"bar": "missed, with an error in a change of 11%, against a bar of 3.5% and 22% for predicting no change", "least_change_taken_as_resolved": "13%"}, "mean bond length": {"bar": "missed, with an error in a change of 2.7% among films, against a bar of 2% and 22% for predicting no change", "least_change_taken_as_resolved": "4%"}, "mean coordination number": {"bar": "missed, with an error in a change of 13% (15% among films), against a bar of 10% and 69% for predicting no change", "least_change_taken_as_resolved": "17%"}}, "failed": {"Tauc gap, between like materials": "an error in a change of 29%, against a bar of 9% and 24% for predicting no change"}}, "atoms_in_the_cell": {"Ge": 17, "Sb": 8, "Te": 75}, "density_g_per_cm3": 5.703, "youngs_modulus_gpa": 21.926, "mean_coordination": 2.56, "mean_bond_length_angstrom": 2.775, "formation_energy_ev_per_atom": 0.055, "bulk_modulus_gpa": 18.584, "shear_modulus_gpa": 8.412, "failures": [], "structure_from_the_learned_potential": {"cubic_cell_side_angstrom": 15.017, "positions_angstrom": {"Ge": [[2.308, 9.446, 0.137], [12.444, 4.565, 1.789], [7.831, 8.673, 12.541], [11.656, 6.261, 5.458], [14.4, 7.272, 1.375], [13.708, 4.797, 7.887], [6.037, 9.541, 6.841], [5.015, 1.985, 7.783], [8.721, 0.128, 5.483], [6.423, 6.525, 4.341], [9.656, 9.278, 7.692], [1.87, 14.844, 8.897], [12.151, 14.006, 3.742], [5.153, 5.773, 12.491], [8.17, 3.508, 6.356], [8.634, 4.717, 12.339], [0.681, 13.713, 5.253]], "Sb": [[7.709, 3.242, 2.465], [0.746, 10.945, 8.074], [8.617, 1.327, 9.592], [12.953, 8.111, 9.902], [8.911, 12.629, 12.089], [9.246, 11.365, 4.583], [1.45, 2.856, 6.108], [5.483, 14.008, 10.839]], "Te": [[11.292, 3.514, 14.697], [4.931, 7.226, 10.343], [12.26, 7.212, 12.602], [0.479, 14.618, 14.967], [4.1, 9.841, 13.312], [6.95, 10.723, 11.042], [3.386, 2.525, 13.851], [13.883, 11.743, 4.108], [14.834, 10.08, 10.883], [10.108, 13.758, 9.727], [9.647, 9.72, 14.107], [1.734, 13.112, 11.981], [5.747, 11.569, 0.033], [8.107, 11.36, 7.31], [6.996, 3.945, 8.641], [2.958, 7.547, 1.828], [0.678, 2.038, 13.525], [3.29, 4.057, 4.11], [2.715, 5.282, 13.242], [11.967, 3.28, 4.091], [6.235, 1.273, 0.815], [14.954, 8.644, 14.172], [14.36, 0.806, 4.203], [9.034, 5.279, 14.865], [1.83, 8.008, 8.008], [13.595, 4.837, 11.956], [11.865, 7.13, 2.045], [13.587, 12.883, 10.843], [8.756, 13.808, 1.422], [14.984, 4.738, 1.211], [14.757, 11.869, 1.495], [14.372, 13.509, 7.573], [2.29, 11.213, 5.377], [6.806, 14.726, 7.764], [14.498, 5.537, 5.543], [7.88, 7.423, 7.59], [11.371, 14.732, 14.008], [6.569, 2.091, 4.837], [4.003, 1.343, 10.22], [3.367, 8.256, 5.732], [8.875, 5.445, 4.61], [10.375, 3.071, 11.42], [4.886, 5.74, 6.354], [6.363, 9.162, 4.117], [10.884, 12.099, 2.019], [13.971, 2.181, 7.834], [10.877, 13.208, 6.027], [10.205, 2.023, 7.066], [3.138, 12.433, 9.442], [10.297, 1.229, 2.956], [11.364, 9.089, 5.687], [2.535, 7.955, 11.586], [10.891, 10.06, 9.84], [2.836, 4.075, 8.213], [0.223, 5.703, 9.899], [5.616, 5.252, 2.127], [14.233, 8.748, 6.889], [12.5, 12.329, 13.433], [2.893, 0.363, 6.315], [7.77, 9.802, 1.148], [12.469, 0.474, 10.567], [4.554, 12.253, 6.576], [6.424, 7.22, 14.339], [7.142, 13.165, 3.697], [7.605, 0.171, 12.399], [11.273, 5.661, 8.146], [4.316, 0.289, 2.55], [2.292, 2.155, 2.336], [8.711, 6.877, 10.875], [13.186, 0.53, 1.163], [0.014, 1.938, 10.553], [4.095, 13.829, 13.356], [6.328, 3.501, 12.137], [2.519, 11.713, 1.444], [0.789, 8.289, 3.322]]}}, "structure_relaxed_by_dft": {"cubic_cell_side_angstrom": 15.081, "positions_angstrom": {"Ge": [[2.467, 9.367, 0.106], [12.493, 4.584, 1.828], [7.917, 8.808, 12.499], [11.697, 6.302, 5.429], [14.525, 7.277, 1.346], [13.778, 4.763, 7.907], [5.678, 9.655, 6.899], [4.962, 1.96, 7.872], [8.875, 0.222, 5.363], [6.483, 6.614, 4.496], [9.574, 9.38, 7.851], [1.932, 14.733, 9.284], [12.576, 13.198, 3.988], [5.145, 5.937, 12.309], [8.177, 3.536, 6.395], [8.697, 4.689, 12.249], [0.796, 13.816, 5.917]], "Sb": [[7.813, 3.222, 2.478], [0.666, 10.93, 8.228], [8.599, 1.26, 9.557], [12.985, 8.093, 9.841], [9.033, 12.664, 11.984], [9.121, 11.371, 4.65], [1.393, 3.081, 6.009], [5.497, 14.077, 10.879]], "Te": [[11.299, 3.526, 14.827], [5.023, 7.425, 10.168], [12.083, 7.317, 12.69], [0.591, 14.846, 14.94], [4.155, 9.97, 13.287], [6.97, 10.824, 10.988], [3.411, 3.024, 14.055], [13.998, 10.941, 3.882], [14.809, 10.114, 10.937], [10.203, 13.9, 9.69], [9.647, 9.872, 14.168], [1.842, 13.119, 11.907], [5.799, 11.672, 0.053], [8.046, 11.465, 7.355], [6.891, 3.939, 8.652], [3.047, 7.383, 1.77], [0.817, 2.153, 13.458], [3.366, 4.007, 4.045], [2.687, 5.652, 13.152], [12.188, 3.315, 4.139], [6.284, 1.329, 0.833], [0.117, 8.601, 14.224], [14.467, 15.066, 4.087], [8.983, 5.267, 14.823], [1.701, 8.047, 8.052], [13.458, 4.985, 12.2], [11.963, 7.171, 1.965], [13.607, 13.007, 11.032], [8.883, 13.968, 1.506], [15.043, 4.72, 1.24], [14.798, 11.878, 1.314], [14.231, 13.474, 7.947], [1.933, 11.447, 5.266], [6.623, 14.794, 7.88], [14.741, 5.543, 5.617], [8.014, 7.322, 8.315], [11.471, 0.009, 14.128], [6.62, 2.092, 4.819], [3.948, 1.347, 10.333], [3.361, 8.216, 5.823], [8.955, 5.554, 4.8], [10.4, 3.047, 11.293], [4.802, 5.757, 6.449], [6.396, 9.232, 4.268], [11.003, 12.215, 2.044], [14.029, 2.136, 7.764], [10.936, 13.187, 6.014], [10.223, 2.045, 7.145], [3.264, 12.193, 9.498], [10.438, 1.247, 3.128], [11.193, 9.097, 5.775], [2.624, 8.303, 11.312], [11.042, 10.231, 9.817], [2.688, 4.267, 8.22], [0.071, 5.627, 10.055], [5.875, 5.451, 2.195], [14.119, 8.74, 6.988], [12.371, 12.573, 13.595], [2.791, 0.363, 6.414], [7.763, 9.942, 1.14], [12.645, 0.576, 10.659], [4.466, 12.107, 6.451], [6.498, 7.249, 14.189], [7.172, 13.285, 3.685], [7.658, 0.08, 12.456], [11.345, 5.676, 8.097], [4.355, 0.228, 2.482], [2.252, 2.033, 2.433], [9.344, 7.08, 10.937], [13.34, 0.708, 1.055], [0.121, 1.923, 10.374], [4.027, 14.049, 13.414], [6.275, 3.597, 12.095], [2.441, 11.692, 1.362], [0.91, 8.198, 3.293]]}}, "run_times": ["melt and quench on a learned NEP in LAMMPS, and an anneal on PET-MAD-S 1.6, 6 runs (100 atoms): 608 to 1,194 s each on 4 vCPUs (AMD EPYC, Intel Xeon).", "r²SCAN+rVV10 relaxation in VASP, 6 runs (100 atoms): 799 to 1,720 s each on 16 vCPUs (AMD EPYC).", "a step, with no result, 4 runs: 143 to 7,036 s each on 16 vCPUs (AMD EPYC, Intel Xeon).", "r²SCAN+rVV10 elastic constants in VASP, 6 runs (100 atoms): 1,136 to 2,109 s each on 16 vCPUs (AMD EPYC, Intel Xeon).", "HSE06 levels in VASP, 4 runs (100 atoms): 176 to 264 s each on 16 vCPUs (AMD EPYC).", "r²SCAN optical spectrum in VASP, 4 runs (100 atoms): 516 to 1,547 s each on 16 vCPUs (AMD EPYC)."]}